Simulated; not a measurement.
{"formula": "Na2Ti6O13", "space_group": "C2/m", "property": "an insulator's optical gap, which is its quasiparticle gap less the exciton's binding", "method": {"name": "G₀W₀ with the Bethe–Salpeter equation, starting from the crystal as relaxed in r²SCAN", "program": "dft", "as_run": ["Optical gap by G₀W₀ and the Bethe–Salpeter equation, in the DFT code, from r²SCAN's states on its structure from r²SCAN. Spin–orbit coupling, phonons and the ions' screening are left out."], "by_quantity": ["optical gap: G₀W₀ and the Bethe–Salpeter equation, for the lowest exciton, which may be dark or indirect"], "in_general": "The lowest singlet exciton's binding energy is taken off G₀W₀'s gap from r²SCAN. Spin–orbit coupling, phonons and the ions' screening are left out. The result missed 45 measured optical gaps above 3 eV by 0.4 eV on average, against HSE06's 0.8. It averaged 0.3 eV too low above 5 eV. Those tests extrapolated the basis, where this calculation takes the DFT code's correction for it, and their errors needn't hold where compact d or f levels form a band edge. The DFT code calculates the quasiparticle levels and solves the equation. Our own scripts extrapolate both in k-points, apply the DFT code's correction for the incomplete basis, subtract the binding from the gap, and use the Wannier–Mott formula for an exciton that is too wide.", "caveats": ["No parameter was fitted to measurement, but r²SCAN is G₀W₀'s usual start here because it came nearest to measured gaps in tests, which may have included this crystal."]}, "notes": ["Optical gap by G₀W₀ and the Bethe–Salpeter equation, in the DFT code, from r²SCAN's states on its structure from r²SCAN. Spin–orbit coupling, phonons and the ions' screening are left out."], "caution": "Some of these results are doubtful; see the notes after them.", "structure": {"cell": {"a": 15.103, "b": 3.727, "c": 9.204, "beta": 98.97}, "sites": [["Na", "4i", 0.4618, 0, 0.2667], ["Ti", "4i", 0.1148, 0, 0.0956], ["Ti", "4i", 0.1655, 0, 0.4356], ["Ti", "4i", 0.227, 0, 0.7696], ["O", "2a", 0, 0, 0], ["O", "4i", 0.0699, 0, 0.2917], ["O", "4i", 0.1262, 0, 0.6141], ["O", "4i", 0.1625, 0, 0.9127], ["O", "4i", 0.2407, 0, 0.2464], ["O", "4i", 0.2974, 0, 0.571], ["O", "4i", 0.3557, 0, 0.8819]], "relaxed_in": "r²SCAN", "starting_structure": "a measured one from the Crystallography Open Database"}, "values": {"optical_gap_by_G₀W₀_and_the_Bethe–Salpeter_equation_in_eV": 3.81, "energy_of_the_lowest_direct_exciton_by_G₀W₀_and_the_Bethe–Salpeter_equation_in_eV": 3.81, "excess_of_the_least_direct_gap_over_the_band_gap_by_G₀W₀_before_the_exciton_in_eV": 0, "binding_energy_of_the_exciton_that_the_optical_gap_counts_in_eV": 0.91, "band_gap_by_G₀W₀_before_the_exciton_in_eV": 4.72, "is_found_to_have_a_dark_or_weak_lowest_exciton_with_no_bright_line_within_0.4_eV_(counted_as_no_if_its_brightness_isn't_calculated)": false}, "notes_on_the_results": {"notes": ["Band gap by G₀W₀: 4.72 eV, direct, at a point near k = (1, 0.33, 0). Other k-points, in another valley or along a flat band, lie so near an edge in energy that whether the gap is direct is too close to tell. Taken at face value, the valence band is about as high at a point near k = (0.47, 0.39, −0.2) as at a point near k = (1, 0.33, 0), and the conduction band is 0.02 eV higher at a point near k = (1.1, 0.33, −0.4) than at a point near k = (1, 0.33, 0). Here k is in the reciprocal axes of the conventional cell.", "On r²SCAN's bands, all moved by one shift, the equation binds the lowest singlet exciton by 0.94 eV below the least direct gap, with an electronic permittivity of 4.48 in the random-phase approximation, after numerical corrections to the 0.87 and 0.88 eV that meshes of 36 and 80 k-points give. On G₀W₀'s own levels, by a run on a coarse mesh, that becomes 0.91 eV.", "The lowest singlet is bright.", "Optical gap: 3.81 eV, with a numerical error of about 0.25 eV. That error's share from the basis isn't measured for this crystal, but is taken as 40% of G₀W₀'s correction for it, and at least 0.25 eV.", "The compact d levels of Ti converge very slowly with the basis in GW, so where they form a band edge, the gap rests on the DFT code's correction for that basis, and may be off by a few tenths of an eV. But its accuracy isn't established for Ti, where the error may be larger."], "on_the_method": {"caveats": ["The compact d levels of Ti converge very slowly with the basis in GW, so where they form a band edge, the gap rests on the DFT code's correction for that basis, and may be off by a few tenths of an eV. But its accuracy isn't established for Ti, where the error may be larger."], "uncertainty_of_the_calculation": {"optical gap": "0.25 eV"}}}, "run_times": {"this_calculation": ["G₀W₀@r²SCAN quasiparticle energies with their ground state (21 atoms, 12 k-points, 665 bands, 100 eV screening cutoff): 40 s on 4 vCPUs (AMD EPYC).", "G₀W₀@r²SCAN quasiparticle energies with their ground state (21 atoms, 24 k-points, 665 bands, 100 eV screening cutoff): 45 s on 16 vCPUs (Intel Xeon).", "G₀W₀@r²SCAN quasiparticle energies without the basis correction, with their ground state (21 atoms, 24 k-points, 665 bands, 100 eV screening cutoff): 37 s on 16 vCPUs (Intel Xeon).", "G₀W₀@r²SCAN quasiparticle energies with the basis correction, with their ground state (21 atoms, 24 k-points, 478 bands, 100 eV screening cutoff): 34 s on 16 vCPUs (Intel Xeon).", "r²SCAN single point with band energies (21 atoms, 48 k-points, bands at 5 k-points): 17 s on 4 vCPUs (Intel Xeon Platinum 8175M).", "r²SCAN single point with band energies, 3 runs (21 atoms, 150 k-points): from 7 s (bands at 1 k-point) to 14 s (bands at 20 k-points) on 16 vCPUs (AMD EPYC), summing to 33 s.", "r²SCAN DFPT permittivity and Born charges with their ground state (21 atoms, 60 k-points): 1.7 min on 16 vCPUs (AMD EPYC).", "BSE@r²SCAN singlet and triplet excitons with their ground state and RPA screening, 5 runs (21 atoms): from 40 s (25 k-points, 16 valence and 12 conduction bands, 205 empty bands in the screening, 50 eV screening cutoff) to 5.2 min (80 k-points, 16 valence and 12 conduction bands, 205 empty bands in the screening, 50 eV screening cutoff) on 16 vCPUs, summing to 14 min.", "BSE@G₀W₀@r²SCAN singlet exciton with its quasiparticle energies and ground state (21 atoms, 36 k-points, 16 valence and 12 conduction bands, 581 empty bands in the screening, 100 eV screening cutoff): 9.9 min on 16 vCPUs (AMD EPYC).", "Together these used 7.4 vCPU-hours."]}}